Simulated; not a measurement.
{"formula": "SnTe", "space_group": "R3m", "property": "piezoelectric response", "method": {"name": "r²SCAN+rVV10, from the Berry phases and stresses of strained cells, the Born charges and the vibrations at Γ, at 0 K, with the response to a field in r²SCAN", "program": "dft", "known_error": "In our tests of r²SCAN on three crystals like wurtzite, d₃₃ was 2 to 20% from the measured one, and a soft crystal's coefficients, or those whose electrons' and atoms' parts largely cancel, can be much further off."}, "notes": ["The coefficients are the independent ones of one domain, in Voigt's notation, with x along a and y in the plane of a and b. e is for a held strain, and d for a free crystal. Both change sign in the inverted crystal.", "The values leave out spin–orbit coupling.", "The remaining notes are on the crystal's structure and ground state.", "The ground state's two gaps alone don't show whether spin–orbit coupling has inverted the bands.", "With spin–orbit coupling a gap in r²SCAN+rVV10 is usually too narrow, unless the bands are inverted, so it needn't be nearer the real one than the gap without."], "caution": "Some of these results are doubtful; see the notes after them.", "structure": {"cell": {"a": 4.469, "c": 11.078}, "sites": [["Sn", "3a", 0, 0, 0], ["Te", "3a", 0, 0, 0.4852]], "relaxed_in": "r²SCAN+rVV10", "starting_structure": "a calculated one from the Open Quantum Materials Database"}, "values": {"largest_longitudinal_e_C_per_m2": null, "largest_longitudinal_d_pC_per_N": null, "largest_shear_d_pC_per_N": null, "size_of_hydrostatic_d_pC_per_N": null, "largest_longitudinal_g_mV_m_per_N": null, "largest_thickness_coupling_k2_percent": null, "largest_shear_thickness_coupling_k2_percent": null, "largest_clamped_film_e31f_C_per_m2": null, "largest_harvesting_figure_GPa": null, "e_C_per_m2": null, "d_pC_per_N": null}, "ground_state": {"method": "r²SCAN+rVV10", "program": "dft", "energy_above_hull_meV_per_atom": 0, "magnetic_order": "none"}, "notes_on_the_results": {"notes": ["The numbers that follow are only as calculated, and are too unsure to count as results. In r²SCAN+rVV10 the least direct gap is only 0.24 eV, under our limit of 0.3 eV, below which the response to a field may not be converged.", "Piezoelectric stress coefficients, with x along a and y in the plane of a and b: e₁₅ = 6.86, e₂₂ = 0.73, e₃₁ = 1.39 and e₃₃ = 5.60 C/m². Strain coefficients, for a free crystal, as calculated but too unsure to count: d₁₅ = 286, d₂₂ = −76.0, d₃₁ = −26.9 and d₃₃ = 161 pC/N.", "Elastic constants, with the atoms free and no field: C₁₁ = 81.6, C₁₂ = 16.4, C₁₃ = 25.1, C₃₃ = 43.2, C₄₄ = 34.6 and C₁₄ = −19.9 GPa.", "The longitudinal e is largest in size along (x, y, z) = (0.00, 0.71, 0.70), at +7.58 C/m². Of that, −0.59 comes from the electrons with the atoms held, and +8.17 from the atoms' shifts, to which the vibration at 38 cm⁻¹ (52% Sn and 48% Te, by kinetic energy) gives +5.71.", "A plate's most nearly longitudinal thickness vibration has a coupling k² of up to 32.6%, with the plate's normal along c. Along it, the static permittivity with the cell held is 170, and the stiffness against stretching is 43 GPa. A shear thickness vibration's k² is up to 25.8%, with the normal along (x, y, z) = (0.00, −0.98, 0.22). Its motion is along (x, y, z) = (0.00, −0.18, 0.98), with an e of 6.88 C/m² in size and a stiffness at zero field of 33.9 GPa. The static permittivity along that normal is 453.", "In a film that its substrate holds in the plane, the transverse coefficient e₃₁,f, which is the charge on its faces for a stretch in the plane, is up to 4.64 C/m² in size, with the film's normal along (x, y, z) = (0.00, −0.98, 0.18). With that normal, e₃₁,f is −4.64 C/m² for a stretch along (x, y, z) = (1.00, 0.00, 0.00), against −1.49 for one across that. Of the −4.64, −0.55 comes from the electrons with the atoms held, and −4.09 from the atoms' shifts, to which the vibration at 38 cm⁻¹ (52% Sn and 48% Te, by kinetic energy) gives −4.18. The harvesting figure e₃₁,f²/ε is up to 4.2 GPa, with the normal along (x, y, z) = (0.56, 0.63, 0.53), where e₃₁,f is 4.40 C/m² in size and the film's relative permittivity is 521.", "In size, the largest longitudinal d is 175 pC/N, along (x, y, z) = (0.00, −0.71, 0.70). The largest voltage coefficient g of a plate with electrodes on its faces, which is d over the free crystal's permittivity, both along its normal, is 69.0 mV m/N, along c. The largest shear coefficient of any cut is 324 pC/N in size, with the field along a, and the shear in a plane that contains the field. The hydrostatic coefficient, which is the polarisation that an equal pressure on all sides gives, is 107 pC/N in size. For a field along the polar axis, in whichever sense gives the larger result, the least of the three principal strain coefficients is −26.9 pC/N.", "A run warned that its k-mesh is coarse for the Berry phase, since the states at two neighbouring points overlap by only 0.50. So e and the figures that follow from it may be off, by an amount that we haven't tested.", "The remaining notes are on the crystal's structure and ground state.", "In r²SCAN+rVV10, a gap as narrow as this crystal's is often half the real one, or less."]}, "run_times": {"this_property": ["r²SCAN+rVV10 finite-difference Γ-point phonons with their ground state, 2 runs (2 atoms): 13 s (9×9×9 k-mesh) and 22 s (13×13×13 k-mesh) on 16 vCPUs (AMD EPYC).", "r²SCAN DFPT permittivity and Born charges with their ground state (2 atoms, 9×9×9 k-mesh, 18×18×18 k-mesh for the density and further k-points of its own for the field's response): 2.7 min on 4 vCPUs (AMD EPYC).", "r²SCAN+rVV10 single point with Berry-phase polarisation, 5 runs (2 atoms, 10×10×10 k-mesh): 11 to 15 s each on 4 vCPUs (AMD EPYC), summing to 68 s.", "Together these used 25 vCPU-minutes."]}}